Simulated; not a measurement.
{"formula": "Nb4Rh", "space_group": "R-3m", "property": "optical response and colour of a metal", "method": {"name": "r²SCAN", "program": "dft", "known_error": "In our tests on 21 metals, its reflectance near 633 nm missed the measured one by 4 percentage points in the median, but by 19 to 28 in copper, TiN and AuAl₂, and in an earlier test by 38 in VN."}, "notes": ["The spectrum is that of independent particles, without local fields or spin–orbit coupling. The free electrons' damping isn't calculated, but taken as 0.1 eV. The transitions between bands are smeared by 0.1 eV, and their lifetimes, which would smooth peaks and dips, are left out.", "A reflectance is a flat surface's at normal incidence, and the colour is that of its mirror reflection in daylight. They and ε are means over polarisations. The film is free-standing and has that mean ε, and the sunlight is AM1.5G. The sphere is far smaller than the wavelength, and a value for a range is a mean over photon energy.", "The lowest plasmon is taken as the first energy at which ε₁ rises through zero with an ε₂ under 2, or under 5 if that zero is sharp. The strongest peak of energy loss can lie far higher. Over 8 eV ε₁ often grazes zero, so the plasmon can be many eV wide, and another zero could have counted. Its energy hasn't been tested against measurement."], "values": {"unscreened_plasma_energy_of_free_electrons_eV": 5.09, "least_unscreened_plasma_energy_over_polarisations_eV": 4.96, "polarisation_of_plasmon_and_onset": "none, as they are those of the mean ε", "lowest_plasmon_eV": 10.58, "interband_onset_eV": null, "reflectance_percent": {"450 nm": 63, "550 nm": 69, "633 nm": 70, "650 nm": 71}, "permittivity_at_633_nm": {"ε1": -15, "ε2": 34}, "interband_ε2": {"0.5 eV": 107, "0.75 eV": 82, "1 eV": 64, "1.25 eV": 58, "1.5 eV": 53, "2 eV": 33, "3 eV": 16, "5 eV": 14}, "plasmonic_quality_−ε1/ε2_at_633_nm": 0.43, "colour_CIELAB": {"L*": 86, "a*": -1, "b*": 5, "C*": 5}, "sunlight_absorbed_by_an_opaque_piece_percent": 30, "daylight_through_a_10_nm_film_percent": 13, "width_of_hyperbolic_range_eV": 0.0, "absorption_of_a_small_sphere_in_water_um2_per_um3": {"400 to 700 nm": 11, "700 to 1350 nm": 2.5}, "mean_interband_ε2_from_800_to_2500_nm": 70}, "structure": {"cell": {"a": 4.604, "c": 13.927}, "sites": [["Nb", "6c", 0, 0, 0.1981], ["Nb", "6c", 0, 0, 0.4], ["Rh", "3a", 0, 0, 0]], "relaxed_in": "r²SCAN", "starting_structure": "a calculated one from the Alexandria database"}, "ground_state": {"method": "r²SCAN", "program": "dft", "energy_above_hull_meV_per_atom": 81, "magnetic_order": "none"}, "notes_on_the_results": {"notes": ["The free electrons' plasma energy is 5.09 eV (5.0 across c and 5.3 along c). With the transitions between bands, the lowest plasmon lies at 10.58 eV, where the mean ε₁ rises through zero and ε₂, with the free electrons' part, is 1.3.", "The mean ε₂ of the transitions between bands is already over 1 at 0.3 eV, the lowest energy that is looked at, so no onset is given. A clear window, in which it stays under 1 just above the plasmon, is looked for only where the plasmon lies under 5 eV.", "The absorption of a small sphere of it in water has no strong, clear peak between 0.5 and 5 eV, but rises to 34 μm² per μm³ by 5 eV. The sphere's plasmon needs ε₁ near −3.5 and a small ε₂."]}, "run_times": {"this_property": ["r²SCAN single point with independent-particle optics (5 atoms, 800 k-points, 87 bands, k·p interpolation between the k-points): 45 s on 4 vCPUs (AMD EPYC)."]}}